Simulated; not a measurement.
{"material": "ZrO2 with Ca on 6.25% of the cation sites and compensating vacancies on 3.12% of the O sites, as a (111) film at 0% biaxial strain", "series": ["ZrO2 with n Ca on cation sites and n anion vacancies, in a cell of 32 formula units, as a (111) film at 0% strain: the number n changes", "Fluorite oxides with 2 Ca on cation sites and 2 anion vacancies, in a cell of 32 formula units, as a (111) film at 0% strain: the host changes", "ZrO2 with 2 X on cation sites and 2 anion vacancies, in a cell of 32 formula units, as a (111) film at 0% strain: the element X changes", "ZrO2 with 2 Ca on cation sites and 2 anion vacancies, in a cell of 32 formula units, as a (111) film: the strain changes"], "method": "Plane-wave PAW DFT in our DFT code, with static nuclei, in a neutral periodic cell of 32 formula units, Zr30Ca2O62. Structures were searched with the learned potential PET-MAD, which also proposed the steps, and relaxed on r²SCAN+rVV10's forces at the k-point (¼, ¼, ¼). Values in r²SCAN, PBEsol and LDA are each relaxed again in that functional, on its own lattice, and HSE06's are single points on the r²SCAN+rVV10 structures. Energies, gaps and charges are taken on four k-points that include Γ, after a search for lower electronic states, which also tries spin in the main method, and in the others if the gap is narrow. A gap is between the last filled and the first empty level there, a defect's included. The smooth cutoff is centred at 570 eV, or 510 eV in HSE06. The film is a bulk cell with no surfaces, whose plane is held at this strain from the same composition's stress-free polar phase (positive is tensile). It can stretch and shear out of that plane. The polar phase's long axis is a, its polar and spacer layers alternate along b, and its polar axis is c. Space groups are those of the pure oxides. The starting state was tested for a plateau by relaxing its atoms further, towards 0.001 eV/Å, and then its cell if they moved, and any fall of over 0.5 meV per formula unit was kept. The reversed states and any minimum on a route weren't tested so. The cations are in one fixed quasi-random arrangement. Coordinations are Hoppe's effective ones, with their weighted bond lengths. The dopants' and vacancies' sites aren't searched again in the reversed state, so it can differ in energy. Uniform reversal is a climbing elastic band on which the rows of anions along c are held in step, as is the ions' net shift along a and b. The atoms are otherwise free. A barrier is its top over the starting state. That top wasn't tested for a second unstable direction, so a lower way may lie beside it. The polarisation is half the charge that a reversal moves along c, by Berry phases. Those phases, and the images' and the reversed state's energies, are at (¼, ¼, ¼). The steepest slope is the field along c at which the band's own path would run downhill throughout. Nothing is relaxed in a field, so it only estimates the intrinsic coercive field. Real films switch by nuclei and moving walls, at lower fields. The free path holds no atoms, and its barrier depends on the cell's size. It was searched with PET-MAD, on which its way between the saddles rests. The other methods have only the saddle that is highest in the main one.", "known_errors": ["The checks against measurements give mean differences, for r²SCAN+rVV10 unless another method is named. Our marks were set beforehand. A value's is in brackets, and changes between compositions or stresses have to be within 50% of their size, with 80% going the right way.", "The polarisation by the tetragonal route, against spontaneous ones inferred from Y-doped HfO2 films: 12% off on 3 values (mark 20%). This met our marks.", "That polarisation, against √3 times the remanent one of (111) HfO2 films with Ce, Y or Zr: 2.1 times as large on 5 values (mark 20%); the changes are 46% off; 2 of 2 go the right way. This missed our marks. A remanent value counts only the part of a film that is polar and switches.", "The steepest slope of a uniform reversal's energy against its polarisation, on the route where it's least, against the coercive fields along c of (111) HfO2 films with Ce, Y or Zr: 7.7 times as large on 5 values (mark 50%). This missed our marks. Films switch by nuclei and moving walls.", "Barriers have no measured values. Other dopants weren't checked, nor the effects of vacancies or strain.", "VASP's r²SCAN+rVV10 differs by 4% on 22 barriers (of 74 meV per formula unit on average).", "In undoped crystals, on 24 barriers (of 106 meV per formula unit on average), the differences from the RPA are 5% for r²SCAN+rVV10, 7% for r²SCAN, 5% for PBEsol, 9% for LDA and 12% for HSE06.", "The free path is searched twice, the second time harder, and the lower sound one is kept. ", "Our DFT code warns that the Berry phases' mesh is coarse, but 2×2×4 k-points changed 15 polarisations by 0.3% at most.", "Another quasi-random arrangement of the dopants changed 48 uniform barriers by 11% on average, and 37 meV per formula unit at most."], "doubts": ["Some of these results are doubtful; see the notes after them."], "starting_state": {"r²SCAN+rVV10": {"a_b_c_A": [5.216, 5.096, 5.147], "angles_deg": [89.8, 89.9, 90.0], "volume_per_cation_site_A3": 34.21, "by_element": {"Ca": {"coordination": 6.9, "bond_A": 2.376, "bader_charge_e": 1.6}, "Zr": {"coordination": 6.6, "bond_A": 2.145, "bader_charge_e": 2.69}, "O": {"coordination": 3.4, "bond_A": 2.152, "bader_charge_e": -1.35}}, "mean_anion_shifts_from_fluorite_A": {"tetragonal_along_a": 0.25, "polar_along_c": 0.177, "antipolar_along_c": 0.163}, "mean_stress_in_the_plane_GPa": 0.9}, "gap_eV": {"r²SCAN+rVV10": 4.21, "HSE06": 5.33}}, "uniform_reversal": {"by the tetragonal structure": {"motion": "The threefold oxygens go back through their fluorite sites, and the same layers end polar.", "no_band_to_a_reversed_state": "In r²SCAN+rVV10 the reversed state relaxed to a structure nearer to the tetragonal phase. It ended 0.28 Å rms from the pure tetragonal phase, with 2 atoms over 0.7 Å from its sites, and 18% of the way to the antipolar phase.", "r²SCAN+rVV10": {"tetragonal_minimum": "a distorted one, in which only 53% of the Hf and Zr that could have eight bonds keep them", "anions'_mean_travel_against_the_cations_A": 0.147, "effective_charge_of_an_anion_over_that_travel_e": -2.03, "images": {"charge_switched_uC_per_cm2": [0.0, 3.5, 7.6, 11.4, 18.0, 23.6, 27.0], "energy_meV_per_formula_unit": [0.0, 1.8, 4.3, 5.0, 0.4, -7.0, -9.8], "largest_force_left_eV_per_A": 0.03}}, "top": {"r²SCAN+rVV10": {"a_b_c_A": [5.187, 5.105, 5.134], "angles_deg": [89.8, 90.4, 90.2], "volume_per_cation_site_A3": 33.99, "by_element": {"Ca": {"coordination": 7.2, "bond_A": 2.37, "bader_charge_e": 1.6}, "Zr": {"coordination": 6.5, "bond_A": 2.144, "bader_charge_e": 2.69}, "O": {"coordination": 3.4, "bond_A": 2.152, "bader_charge_e": -1.35}}, "mean_anion_shifts_from_fluorite_A": {"tetragonal_along_a": 0.213, "polar_along_c": 0.109, "antipolar_along_c": 0.092}, "mean_stress_in_the_plane_GPa": 0.3}, "gap_eV": {"r²SCAN+rVV10": 4.33, "HSE06": 5.44}}}, "with the layers changing roles": {"motion": "The spacer layers turn polar as the polar ones turn into spacers. Halfway is the Pbcn structure, or the tetragonal one where the antipolar shift vanishes.", "no_band_to_a_reversed_state": "In r²SCAN+rVV10 the reversed state relaxed to a structure nearer to the tetragonal phase. It ended 0.30 Å rms from the pure tetragonal phase, with 2 atoms over 0.7 Å from its sites, and 16% of the way to the polar phase."}, "across the cation planes": {"motion": "The threefold oxygens go on through a plane of cations, by the Pbcm structure. That moves charge the opposite way to the other two routes.", "barrier_meV_per_formula_unit": {"r²SCAN+rVV10": 153.1, "r²SCAN": 160.2, "PBEsol": 152.7, "HSE06": 179.1}, "polarisation_uC_per_cm2": {"r²SCAN+rVV10": 76.8, "r²SCAN": 76.5, "PBEsol": 76.5}, "steepest_slope_as_a_field_there_and_back_MV_per_cm": {"r²SCAN+rVV10": [14.1, 18.6], "r²SCAN": [15.2, 19.1], "PBEsol": [14.8, 18.7]}, "reversed_state's_energy_meV_per_formula_unit": {"r²SCAN+rVV10": 9.6, "r²SCAN": 8.2, "PBEsol": 8.3}, "r²SCAN+rVV10": {"polarisation_normal_to_the_film_uC_per_cm2": 44.5, "anions'_mean_travel_against_the_cations_A": 0.861, "effective_charge_of_an_anion_over_that_travel_e": -1.97, "images": {"charge_switched_uC_per_cm2": [0.0, 8.3, 15.0, 22.0, 32.0, 45.0, 61.4, 80.4, 100.1, 116.8, 128.7, 137.8, 145.9, 153.6], "energy_meV_per_formula_unit": [0.0, 4.7, 15.9, 32.2, 59.3, 98.1, 136.6, 152.8, 134.7, 97.3, 53.1, 23.7, 12.2, 9.6], "largest_force_left_eV_per_A": 0.07}}, "top": {"r²SCAN+rVV10": {"a_b_c_A": [5.293, 5.023, 5.064], "angles_deg": [91.6, 90.0, 89.9], "volume_per_cation_site_A3": 33.64, "by_element": {"Ca": {"coordination": 5.7, "bond_A": 2.321, "bader_charge_e": 1.59}, "Zr": {"coordination": 6.1, "bond_A": 2.124, "bader_charge_e": 2.66}, "O": {"coordination": 3.1, "bond_A": 2.118, "bader_charge_e": -1.34}}, "mean_anion_shifts_from_fluorite_A": {"tetragonal_along_a": 0.353, "polar_along_c": 0.616, "antipolar_along_c": 0.614}, "mean_stress_in_the_plane_GPa": 0.1}, "gap_eV": {"r²SCAN+rVV10": 3.7, "HSE06": 4.76}}}}, "lowest_free_path_found": {"search": "PET-MAD relaxed 2 paths, towards 1 reversed state. The one that was kept, by its r²SCAN+rVV10 top, began as the route across the cation planes, taken by single rows of oxygen. It has 12 high summits in PET-MAD, of which r²SCAN+rVV10 refined 1.", "barrier_meV_per_formula_unit": {"r²SCAN+rVV10": 57.8, "r²SCAN": 55.7, "PBEsol": 54.1, "HSE06": 57.1}, "PET-MAD": {"deepest_well_on_the_way_under_both_polar_states_meV_per_formula_unit": 4}, "r²SCAN+rVV10": {"barrier_eV_per_cell": 1.85, "barrier_over_the_lowest_uniform_one": 0.38, "rows_of_oxygen_at_the_top": {"under a fifth of the way": 0, "on their way": 2, "over four fifths of the way": 6}}, "top": {"r²SCAN+rVV10": {"a_b_c_A": [5.251, 5.086, 5.131], "angles_deg": [90.1, 89.7, 89.7], "volume_per_cation_site_A3": 34.26, "by_element": {"Ca": {"coordination": 6.4, "bond_A": 2.317, "bader_charge_e": 1.59}, "Zr": {"coordination": 6.5, "bond_A": 2.138, "bader_charge_e": 2.68}, "O": {"coordination": 3.3, "bond_A": 2.143, "bader_charge_e": -1.35}}, "mean_anion_shifts_from_fluorite_A": {"tetragonal_along_a": 0.233, "polar_along_c": 0.919, "antipolar_along_c": 0.925}, "mean_stress_in_the_plane_GPa": -0.4}, "gap_eV": {"r²SCAN+rVV10": 3.76, "HSE06": 4.88}}}, "changes": {"from": "ZrO2 with Ca on 6.25% of the cation sites and compensating vacancies on 3.12% of the O sites, stress-free", "the barrier to uniform reversal across the cation planes, in meV per formula unit": {"r²SCAN+rVV10": 0.0, "r²SCAN": -0.6, "PBEsol": -0.2, "HSE06": -1.4, "methods_agree_on_the_sign": "too close to tell among these, but the polar phase isn't kept in LDA", "note": "In the other case a cell that this rests on has partly collapsed towards another phase or variant. Its record lists a further doubt on this."}, "the barrier on the lowest free path found, in meV per formula unit": {"r²SCAN+rVV10": 37.0, "r²SCAN": 36.1, "PBEsol": 33.5, "HSE06": 36.4, "methods_agree_on_the_sign": "yes among these, but the polar phase isn't kept in LDA", "note": "In the other case a cell that this rests on has partly collapsed towards another phase or variant. Its record lists a further doubt on this. The two paths lead to different reversed states, by different routes, which the methods can rank differently."}, "the polarisation that reverses across the cation planes, in μC/cm²": {"r²SCAN+rVV10": -0.3, "r²SCAN": -0.3, "PBEsol": -0.2, "methods_agree_on_the_sign": "too close to tell among these, but the polar phase isn't kept in LDA", "note": "In the other case a cell that this rests on has partly collapsed towards another phase or variant. Its record lists a further doubt on this."}}, "r²SCAN+rVV10_structure_at_the_top_across_the_cation_planes": {"cell_A": [[10.584, -0.139, -0.143], [0.142, 10.043, -0.143], [0.142, -0.139, 10.125]], "fractional_positions": {"Ca": "0.0071 0.0108 0.9683; 0.2321 0.5063 0.2185", "Zr": "0.0203 0.0043 0.4745; 0.0001 0.2253 0.2288; 0.9861 0.2432 0.7232; 0.0176 0.5147 0.9602; 0.0134 0.5033 0.4624; 0.9928 0.7368 0.2287; 0.9907 0.7383 0.7089; 0.2379 0.0134 0.2192; 0.2326 0.0119 0.7213; 0.2632 0.2380 0.9783; 0.2700 0.2392 0.4772; 0.2350 0.5109 0.7221; 0.2659 0.7427 0.9757; 0.2680 0.7339 0.4765; 0.5141 0.0124 0.9667; 0.5186 0.0089 0.4735; 0.4806 0.2389 0.2275; 0.4828 0.2407 0.7282; 0.5129 0.5102 0.9697; 0.5169 0.5108 0.4520; 0.4807 0.7415 0.2185; 0.4805 0.7372 0.7208; 0.7336 0.0220 0.2068; 0.7379 0.0108 0.7257; 0.7623 0.2439 0.9600; 0.7647 0.2347 0.4844; 0.7311 0.5238 0.2154; 0.7379 0.5180 0.7301; 0.7596 0.7469 0.9748; 0.7612 0.7332 0.4804", "O": "0.1269 0.1500 0.0982; 0.1324 0.1468 0.3510; 0.1259 0.1487 0.5945; 0.1313 0.1606 0.8407; 0.0047 0.4192 0.2479; 0.1881 0.4174 0.4651; 0.0546 0.4323 0.7350; 0.1947 0.4258 0.9615; 0.1151 0.6605 0.0921; 0.1222 0.6561 0.3538; 0.1287 0.6392 0.5948; 0.1231 0.6633 0.8448; 0.0579 0.9271 0.2434; 0.1974 0.9201 0.4760; 0.0581 0.9236 0.7079; 0.1985 0.9223 0.9621; 0.3795 0.0946 0.0934; 0.3800 0.0931 0.3470; 0.3791 0.0997 0.5966; 0.3750 0.1044 0.8445; 0.3047 0.3045 0.2155; 0.4502 0.3269 0.4612; 0.3091 0.3291 0.6993; 0.4422 0.3270 0.9649; 0.3857 0.6070 0.0925; 0.3840 0.6109 0.3484; 0.3795 0.5929 0.5952; 0.3730 0.6022 0.8457; 0.3069 0.8293 0.2152; 0.4479 0.8264 0.4824; 0.3081 0.8250 0.7175; 0.4492 0.8278 0.9674; 0.6222 0.1591 0.0960; 0.6314 0.1482 0.3481; 0.6237 0.1520 0.6003; 0.6226 0.1491 0.8450; 0.5564 0.4288 0.2227; 0.7070 0.4184 0.4224; 0.5633 0.4231 0.7461; 0.6984 0.4302 0.0044; 0.6288 0.6583 0.0963; 0.6305 0.6601 0.3392; 0.6265 0.6345 0.5941; 0.6255 0.6532 0.8488; 0.5666 0.9224 0.2156; 0.6989 0.9200 0.4771; 0.5630 0.9183 0.7202; 0.7007 0.9397 0.9681; 0.8619 0.1447 0.1045; 0.8754 0.1111 0.3471; 0.8757 0.0954 0.5980; 0.8700 0.1135 0.8407; 0.9425 0.3245 0.5038; 0.7999 0.3317 0.7240; 0.9389 0.3377 0.9585; 0.8760 0.6091 0.0965; 0.8687 0.6192 0.3463; 0.8732 0.5980 0.5995; 0.8773 0.6156 0.8524; 0.8360 0.8515 0.1546; 0.9389 0.8238 0.4945; 0.8211 0.8338 0.7659"}}, "notes_on_the_results": {"doubts": ["In LDA the stress-free polar phase wasn't kept, so it has no film.", "The cell that is listed as the polar phase is strongly distorted, and lies 43% of the way to the tetragonal phase. The other energies count from it."]}, "run_times": ["tighter r²SCAN+rVV10 relaxations of the phases in our DFT code, 6 runs (94 atoms): 48 to 85 s each on 8 vCPUs (AMD EPYC, AMD EPYC 9755, Intel Xeon).", "one route's r²SCAN+rVV10 relaxations and elastic bands in our DFT code, with starts and steps from PET-MAD, 3 runs (94 atoms): 457 to 1,270 s each on 8 vCPUs (AMD EPYC 9755).", "a search for paths with PET-MAD, and its r²SCAN+rVV10 saddles in our DFT code, 2 runs (94 atoms): 803 to 1,298 s each on 16 vCPUs (AMD EPYC 9755, Intel Xeon Platinum 8488C).", "r²SCAN+rVV10 single points in our DFT code, with a search for lower electronic states and Bader charges (94 atoms): 908 s on 8 vCPUs (AMD EPYC).", "the phases, bands and saddle relaxed again in r²SCAN, in our DFT code, with steps from PET-MAD, 2 runs (94 atoms): 80 to 965 s each on 8 vCPUs (AMD EPYC, AMD EPYC 9755).", "tighter r²SCAN relaxations of the phases in our DFT code, 2 runs (94 atoms): 43 to 240 s each on 8 vCPUs (AMD EPYC, AMD EPYC 9755).", "r²SCAN single points in our DFT code, with a search for lower electronic states (94 atoms): 355 s on 8 vCPUs (AMD EPYC).", "the phases, bands and saddle relaxed again in PBEsol, in our DFT code, with steps from PET-MAD, 2 runs (94 atoms): 69 to 742 s each on 8 vCPUs (AMD EPYC, AMD EPYC 9755).", "tighter PBEsol relaxations of the phases in our DFT code, 2 runs (94 atoms): 36 to 139 s each on 8 vCPUs (AMD EPYC, AMD EPYC 9755).", "PBEsol single points in our DFT code, with a search for lower electronic states (94 atoms): 272 s on 8 vCPUs (Intel Xeon).", "the phases, bands and saddle relaxed again in LDA, in our DFT code, with steps from PET-MAD (94 atoms): 126 s on 8 vCPUs (AMD EPYC 9755).", "HSE06 single points in our DFT code, with a search for lower electronic states, 2 runs (94 atoms): 48 to 52 s each on one H100.", "r²SCAN+rVV10 single points in our DFT code, with a search for lower electronic states and Berry phases (94 atoms): 1,313 s on 8 vCPUs (AMD EPYC 9755).", "r²SCAN single points in our DFT code, with a search for lower electronic states and Berry phases (94 atoms): 613 s on 8 vCPUs (AMD EPYC 9755).", "PBEsol single points in our DFT code, with a search for lower electronic states and Berry phases (94 atoms): 163 s on 8 vCPUs (AMD EPYC 9755)."]}